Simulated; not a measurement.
{"material": "amorphous SiO₂/largely crystalline HfO₂ with an oxide layer of 75% Ge and 25% Nb", "family": "dipole layers between amorphous silica and largely crystalline hafnia", "design": {"dopant": "Nb", "codopant": "Ge", "share": 75}, "added_cations_1e14_per_cm2": {"Ge": 5.44, "Nb": 1.81}, "method": "Learned potentials made this structure. NEP89 quenched the two films, and PET-MAD relaxed them, and then, with every mass set to 25 u, melted the middle of the stack at 5000 K, held it at 3200 K for 4.5 ps, cooled it to 1400 K in 9 ps and then to 100 K, and relaxed it. r²SCAN at 500 eV (PAW, Γ point, dipole correction) then relaxed it for up to 12 steps, towards 0.12 eV/Å. Atoms tagged 0 stayed where the potentials put them, and those tagged 2 moved as one body. The undoped stacks' and crystalline oxides' values were calculated beforehand in the DFT code, with the same PAW files. A threshold shift is the vacuum step of a blank, which is the same stack with a layer of HfO₂, less this stack's.", "check_against_measurements": "This method missed its check: for six elements, differences between mean shifts were 0.32 V off, where 0.25 was allowed and predicting no change gives 0.44. That supports a large change's direction, and not its size. The other quantities are unchecked. No measured shift was compared for Ge. No measured shift was compared for Nb.", "limits": "There is no silicon channel, gate metal or fixed charge, and the layer was put at the interface by hand. The potentials have no explicit long-range electrostatics. PET-MAD's energies favour large dipoles more than r²SCAN's do, so it probably exaggerates differences between layers. The slab's free faces can set its gap. The melt's height is fixed by an assumed volume for each oxide, which the added thickness mostly repeats.", "note": "This is one small glass. Its step scatters from glass to glass by 0.6 to 1.2 V, depending on the layer, so only the mean of many is a prediction. A state's shares are as the DFT code divides it among the atoms, and another division would give other shares.", "zero_of_the_shifts": "The blank only adds HfO₂ to HfO₂, which should shift nothing, yet its vacuum step lies 0.26 ± 0.05 V from that of the stack with no layer, for an unknown cause. So the zero of these shifts is unsure by about that much, and those from the blank were mostly more negative than the measured ones. This layer's mean shift is negative from the blank and positive from the stack with no layer, so the calculation doesn't show which way it moves a threshold.", "threshold_shift_of_all_cells_V": {"mean": -0.084, "standard_error": 0.078, "cells": 128, "mean_from_the_stack_with_no_layer": 0.18}, "r2SCAN": {"vacuum_step_hafnia_less_silica_eV": -1.35, "slab_gap_eV": 3.836, "highest_filled_state_shares": {"Si": 0.01, "O": 0.95, "Hf": 0.03, "Ge": 0.0, "Nb": 0.0}, "lowest_empty_state_shares": {"Si": 0.01, "O": 0.34, "Hf": 0.02, "Ge": 0.03, "Nb": 0.6}, "threshold_shift_V": -0.428, "largest_force_left_eV_per_angstrom": 0.076, "dopants": {"Ge": {"effective_coordination_number": 4.12, "oxygen_bond_angstrom": 1.762, "share_of_its_oxygens_on_Si": 0.48, "share_of_its_oxygens_on_Hf": 0.39}, "Nb": {"effective_coordination_number": 4.83, "oxygen_bond_angstrom": 1.929, "share_of_its_oxygens_on_Si": 0.27, "share_of_its_oxygens_on_Hf": 0.73}}, "Si_O_Si_bridges": 39, "oxygens_on_one_Si": 18, "O_O_bonds": 0}, "structure_from_the_learned_potentials": {"cell_angstrom": [10.5, 10.5, 29.0], "elements": "Si O O Si O O O O O O O O O O Si O O O O Si O Si O Si O O O Si O O Si O Si Si O O O O O Si O O Si Si Si Si Si O O O O O O Si Si O O O Si Si Si Si O O O O O O Si Si O O O O O Hf O O Hf Hf O O O Hf Hf O Hf O Hf O O Hf O O O O O O O O O O Hf Hf O Hf O Hf Hf Hf O O Hf O O O O O O O O Hf O O O O O O Hf O O Hf O Hf Hf O Hf O Hf Hf Hf O O O O O O Ge Ge O Ge O O O Nb Ge Nb O O O O Ge O Ge O O O O O", "tags": "0110000011001011011111110101001001100110111010111110011011000011000001101222211212122212221112222212212111211111211122111211212112221111222121221111111111111111111111111", "positions_angstrom": [[5.218, 5.362, 7.816], [1.652, 6.388, 11.288], [7.582, 6.747, 8.511], [4.324, 3.213, 5.928], [1.137, 1.319, 5.743], [6.629, 0.207, 5.946], [0.399, 10.289, 7.898], [4.559, 6.758, 7.258], [1.294, 4.306, 9.679], [0.263, 8.751, 16.84], [2.836, 3.386, 5.286], [2.194, 7.564, 6.473], [0.975, 8.587, 9.961], [7.838, 1.337, 8.063], [1.147, 2.789, 9.125], [8.062, 4.006, 9.037], [4.456, 1.588, 6.056], [5.16, 6.938, 15.098], [5.146, 6.364, 12.344], [8.738, 2.174, 15.962], [5.373, 5.634, 9.409], [4.558, 9.641, 9.182], [3.818, 10.297, 10.423], [6.121, 2.317, 11.413], [0.028, 6.51, 5.325], [9.724, 8.386, 14.586], [10.154, 7.907, 7.478], [0.965, 7.839, 11.459], [5.563, 3.87, 5.052], [4.366, 4.037, 7.35], [10.111, 4.717, 15.185], [4.326, 9.26, 6.105], [7.028, 4.199, 5.753], [8.639, 5.492, 8.673], [9.007, 8.818, 9.588], [3.38, 8.829, 8.47], [7.637, 2.713, 5.962], [5.69, 8.623, 9.679], [3.314, 1.124, 12.462], [1.472, 2.885, 6.022], [3.589, 4.691, 11.035], [9.517, 6.12, 9.895], [8.92, 7.49, 10.589], [0.607, 7.782, 6.155], [1.97, 4.827, 11.046], [0.201, 0.11, 6.276], [8.477, 7.247, 14.761], [5.922, 3.816, 12.052], [1.555, 8.446, 12.88], [6.071, 1.171, 12.593], [9.884, 7.737, 11.847], [1.792, 2.91, 7.614], [9.182, 0.542, 5.965], [4.638, 4.813, 12.268], [8.391, 2.414, 9.218], [9.522, 5.233, 7.375], [7.514, 2.087, 10.576], [4.791, 2.147, 10.472], [10.381, 8.952, 8.711], [7.81, 1.194, 6.461], [5.103, 0.162, 6.498], [3.623, 8.076, 7.044], [10.057, 2.315, 9.232], [2.123, 1.822, 10.03], [5.194, 0.178, 8.105], [0.514, 9.245, 5.441], [6.644, 5.122, 7.048], [0.252, 3.848, 5.549], [9.777, 5.136, 5.787], [3.436, 1.309, 10.828], [1.482, 3.764, 12.18], [8.309, 4.967, 5.066], [5.503, 4.54, 18.373], [5.444, 8.67, 22.124], [5.446, 5.951, 21.939], [1.948, 7.205, 23.521], [1.947, 5.952, 21.939], [8.919, 2.536, 17.594], [8.627, 6.301, 19.916], [5.442, 1.95, 23.513], [7.171, 10.164, 20.293], [3.693, 0.657, 23.877], [3.727, 10.126, 20.289], [7.194, 9.788, 22.41], [0.195, 4.542, 22.427], [1.942, 3.425, 22.131], [2.437, 1.292, 16.247], [7.191, 3.097, 23.947], [8.941, 1.95, 23.515], [8.944, 3.428, 22.134], [0.095, 2.1, 19.77], [7.253, 3.558, 18.717], [3.823, 7.421, 20.179], [7.193, 8.352, 23.943], [1.938, 0.701, 21.926], [8.948, 5.956, 21.946], [8.941, 0.703, 21.926], [1.946, 8.672, 22.123], [4.436, 0.607, 14.993], [0.192, 3.096, 23.948], [5.443, 0.699, 21.925], [3.612, 4.793, 16.402], [3.694, 4.54, 22.42], [1.973, 1.109, 19.67], [0.237, 4.956, 20.283], [5.364, 6.126, 19.768], [3.696, 8.353, 23.942], [1.999, 6.226, 19.902], [0.138, 3.863, 18.452], [3.584, 3.73, 18.179], [6.968, 7.267, 19.568], [4.878, 9.074, 13.065], [5.445, 7.204, 23.522], [5.071, 10.207, 18.041], [6.231, 1.851, 18.132], [7.476, 2.194, 20.136], [7.191, 0.655, 23.882], [3.698, 5.908, 23.894], [6.881, 10.049, 16.105], [9.169, 9.951, 18.34], [3.758, 2.13, 19.623], [3.695, 9.788, 22.406], [7.056, 4.808, 20.377], [8.77, 4.878, 18.541], [7.195, 5.908, 23.9], [3.632, 4.852, 20.222], [8.945, 8.674, 22.132], [0.409, 10.034, 20.131], [8.933, 0.823, 19.852], [5.445, 3.424, 22.128], [0.202, 5.909, 23.903], [1.941, 1.95, 23.514], [8.066, 7.59, 16.269], [5.53, 0.803, 19.781], [3.659, 8.848, 18.68], [2.277, 10.429, 18.036], [0.196, 9.79, 22.408], [0.19, 0.655, 23.883], [8.947, 7.207, 23.528], [8.83, 9.45, 16.407], [7.194, 4.542, 22.425], [1.845, 7.961, 18.762], [3.692, 3.098, 23.943], [0.199, 8.353, 23.942], [0.973, 5.087, 14.363], [7.349, 7.671, 13.683], [2.479, 7.377, 15.574], [5.619, 7.555, 13.551], [2.123, 3.889, 13.816], [1.939, 2.507, 14.819], [6.36, 7.051, 9.744], [9.022, 5.76, 14.573], [4.421, 7.144, 17.753], [0.001, 4.8, 16.713], [1.212, 8.505, 14.809], [3.911, 6.456, 16.198], [5.786, 0.954, 16.461], [9.371, 0.736, 15.662], [1.711, 2.451, 17.837], [1.929, 4.932, 18.417], [4.092, 2.168, 16.848], [4.682, 0.307, 13.269], [9.421, 3.254, 14.968], [0.274, 8.884, 18.648], [7.411, 7.208, 11.117], [7.094, 2.179, 15.749], [1.836, 10.144, 15.113], [10.086, 7.508, 19.49], [3.795, 4.428, 13.621]]}, "structure_after_r2SCAN": {"cell_angstrom": [10.5, 10.5, 29.0], "elements": "Si O O Si O O O O O O O O O O Si O O O O Si O Si O Si O O O Si O O Si O Si Si O O O O O Si O O Si Si Si Si Si O O O O O O Si Si O O O Si Si Si Si O O O O O O Si Si O O O O O Hf O O Hf Hf O O O Hf Hf O Hf O Hf O O Hf O O O O O O O O O O Hf Hf O Hf O Hf Hf Hf O O Hf O O O O O O O O Hf O O O O O O Hf O O Hf O Hf Hf O Hf O Hf Hf Hf O O O O O O Ge Ge O Ge O O O Nb Ge Nb O O O O Ge O Ge O O O O O", "tags": "0110000011001011011111110101001001100110111010111110011011000011000001101222211212122212221112222212212111211111211122111211212112221111222121221111111111111111111111111", "positions_angstrom": [[5.218, 5.362, 7.816], [1.718, 6.578, 11.23], [7.59, 6.8, 8.472], [4.324, 3.213, 5.928], [1.137, 1.319, 5.743], [6.629, 0.207, 5.946], [0.399, 10.289, 7.898], [4.559, 6.758, 7.258], [1.306, 4.428, 9.607], [0.348, 9.352, 16.625], [2.836, 3.386, 5.286], [2.194, 7.564, 6.473], [0.98, 8.698, 9.938], [7.838, 1.337, 8.063], [1.13, 2.888, 9.112], [8.024, 4.046, 8.999], [4.456, 1.588, 6.056], [5.316, 7.283, 14.948], [5.161, 6.647, 12.209], [8.82, 2.825, 15.766], [5.426, 5.657, 9.395], [4.539, 9.669, 9.191], [3.805, 10.426, 10.379], [6.117, 2.521, 11.362], [0.028, 6.51, 5.325], [9.744, 9.051, 14.386], [10.154, 7.907, 7.478], [0.987, 7.999, 11.442], [5.563, 3.87, 5.052], [4.366, 4.037, 7.35], [10.202, 5.35, 14.98], [4.326, 9.26, 6.105], [7.028, 4.199, 5.753], [8.621, 5.525, 8.652], [9.007, 8.821, 9.582], [3.38, 8.829, 8.47], [7.637, 2.713, 5.962], [5.658, 8.653, 9.744], [3.294, 1.336, 12.407], [1.472, 2.885, 6.022], [3.601, 4.886, 10.939], [9.521, 6.129, 9.874], [8.948, 7.498, 10.584], [0.607, 7.782, 6.155], [1.983, 5.013, 10.949], [0.201, 0.11, 6.276], [8.528, 7.886, 14.567], [5.94, 4.058, 11.921], [1.558, 8.755, 12.778], [6.064, 1.454, 12.614], [9.919, 7.773, 11.83], [1.792, 2.91, 7.614], [9.182, 0.542, 5.965], [4.671, 5.074, 12.146], [8.378, 2.463, 9.192], [9.522, 5.233, 7.375], [7.502, 2.18, 10.556], [4.789, 2.291, 10.428], [10.381, 8.952, 8.711], [7.81, 1.194, 6.461], [5.103, 0.162, 6.498], [3.623, 8.076, 7.044], [10.045, 2.407, 9.213], [2.098, 1.947, 10.034], [5.194, 0.178, 8.105], [0.514, 9.245, 5.441], [6.644, 5.122, 7.048], [0.252, 3.848, 5.549], [9.777, 5.136, 5.787], [3.436, 1.446, 10.777], [1.486, 4.017, 12.13], [8.309, 4.967, 5.066], [5.597, 5.238, 18.157], [5.555, 9.46, 21.919], [5.557, 6.74, 21.734], [2.059, 7.995, 23.316], [2.058, 6.741, 21.734], [9.013, 3.204, 17.394], [8.747, 7.022, 19.695], [5.553, 2.74, 23.308], [7.288, 10.926, 20.076], [3.804, 1.446, 23.672], [3.82, 10.852, 20.087], [7.304, 10.577, 22.204], [0.306, 5.332, 22.222], [2.053, 4.215, 21.926], [2.553, 1.838, 16.104], [7.302, 3.887, 23.742], [9.052, 2.74, 23.31], [9.055, 4.218, 21.929], [0.195, 2.84, 19.604], [7.358, 4.286, 18.493], [3.956, 8.156, 19.989], [7.304, 9.141, 23.738], [2.049, 1.491, 21.721], [9.059, 6.746, 21.74], [9.052, 1.493, 21.721], [2.057, 9.462, 21.918], [4.435, 1.06, 14.945], [0.303, 3.886, 23.743], [5.554, 1.489, 21.72], [3.63, 5.414, 16.212], [3.805, 5.33, 22.214], [2.058, 1.834, 19.491], [0.34, 5.726, 20.078], [5.493, 6.855, 19.542], [3.807, 9.143, 23.737], [2.124, 6.925, 19.702], [0.258, 4.56, 18.26], [3.686, 4.4, 17.971], [7.086, 7.993, 19.33], [4.793, 9.373, 13.036], [5.556, 7.993, 23.317], [5.148, 10.911, 17.857], [6.322, 2.554, 17.946], [7.607, 2.959, 19.925], [7.302, 1.445, 23.677], [3.809, 6.698, 23.689], [6.969, 10.723, 15.94], [9.328, 10.697, 18.099], [3.867, 2.831, 19.437], [3.806, 10.578, 22.2], [7.158, 5.552, 20.156], [8.9, 5.575, 18.337], [7.306, 6.698, 23.694], [3.756, 5.592, 20.024], [9.056, 9.464, 21.926], [0.521, 10.771, 19.937], [9.025, 1.572, 19.625], [5.556, 4.214, 21.923], [0.313, 6.699, 23.698], [2.052, 2.74, 23.309], [8.097, 8.246, 16.066], [5.61, 1.525, 19.584], [3.759, 9.535, 18.503], [2.306, 11.069, 17.86], [0.307, 10.58, 22.202], [0.301, 1.445, 23.678], [9.058, 7.996, 23.323], [8.89, 10.1, 16.2], [7.305, 5.332, 22.22], [1.941, 8.657, 18.594], [3.803, 3.887, 23.738], [0.31, 9.142, 23.736], [1.061, 5.669, 14.132], [7.374, 8.213, 13.474], [2.61, 8.033, 15.441], [5.668, 7.887, 13.372], [2.145, 4.359, 13.718], [1.87, 3.063, 14.799], [6.379, 7.099, 9.72], [9.123, 6.416, 14.421], [4.503, 7.81, 17.565], [0.131, 5.436, 16.5], [1.258, 9.086, 14.691], [3.993, 7.066, 16.036], [5.875, 1.635, 16.291], [9.442, 1.383, 15.464], [1.837, 3.103, 17.698], [2.038, 5.61, 18.242], [4.18, 2.824, 16.63], [4.661, 0.601, 13.249], [9.482, 3.907, 14.77], [0.402, 9.627, 18.433], [7.443, 7.194, 11.089], [7.176, 2.846, 15.556], [1.893, 10.733, 14.866], [10.126, 8.286, 19.246], [3.852, 4.728, 13.517]]}, "run_times": ["melt and quench of 2 cells with the learned potential PET-MAD, 64 runs (169 atoms): 3,325 to 6,371 s each on 4 vCPUs (AMD EPYC, Intel Xeon).", "r²SCAN relaxation, 128 runs (169 atoms): 109 to 1,990 s each on 16 vCPUs (AMD EPYC, Intel Xeon).", "HSE06 single point, 4 runs (169 atoms): 419 to 728 s each on 16 vCPUs (AMD EPYC, Intel Xeon)."]}